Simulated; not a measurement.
{"formula": "TaCo3", "space_group": "R-3m", "property": "magnetic ground state among collinear orders", "method": {"name": "r²SCAN", "program": "dft", "known_error": "On metals of V to Ni other than oxides and halides in our tests, it told rightly whether a magnet has a net moment or is an antiferromagnet in 82 of 96, made strong magnets' net moments 14% too large on average, and gave moments to 13 of 22 that have no magnetic order."}, "notes": ["The moments are spins alone, and a site's is that within a sphere whose radius is about 0.4 of its atom's shortest bond.", "A label such as Ta1 counts that element's sites, in the structure's order.", "The values with spin–orbit coupling rest on a further run, with no atom moved and the spins started along c. All the others leave it out.", "Moments that are too large can reverse the polarisation's sign, as they do in iron.", "r²SCAN puts the magnetic metals Cr, Fe and Co too low in energy beside many of their compounds, so one that has been made can seem unstable, most of all where that element is among its competing phases.", "In our tests r²SCAN made most magnetic metals' net moments too large, a few by over half. A weak moment can be several times too large, and even a large one may not be real."], "caution": "Some of these results are doubtful; see the notes after them.", "values": {"magnetic_order": "ferromagnetic", "kind_of_order_is_decided_in_this_method": true, "net_moment_μB_per_formula_unit": 1.88, "magnetisation_T": 0.46, "site_moments_μB": {"Ta1": -0.28, "Ta2": -0.27, "Co1": 0.99, "Co2": 0.79}, "spin_polarisation_at_fermi_level_percent": -91, "with_spin_orbit": {"sizes_of_spin_moments_μB": {"Ta": 0.27, "Co": {"from": 0.79, "to": 0.99}}, "net_spin_moment_μB_per_formula_unit": 1.9}, "without_it_on_the_same_k_points": {"sizes_of_spin_moments_μB": {"Ta": 0.28, "Co": {"from": 0.79, "to": 0.99}}, "net_spin_moment_μB_per_formula_unit": 1.89}, "list_of_orders": [{"order": "parallel spins", "energy_meV_per_magnetic_atom": 0}, {"order": "spins opposed in none of the Co1–Co2 pairs at 2.52 Å and all of the Co2–Co2 pairs at 2.54 Å (0.5 to 1.0 μB on Co)", "energy_meV_per_magnetic_atom": 14.8}, {"order": "spins opposed in half of the Co1–Co2 pairs at 2.52 Å and half of the Co2–Co2 pairs at 2.54 Å", "energy_meV_per_magnetic_atom": 15.1}]}, "structure": {"cell": {"a": 5.13, "c": 18.709}, "sites": [["Ta", "3a", 0, 0, 0], ["Ta", "6c", 0, 0, 0.218], ["Co", "9e", 0.5, 0, 0], ["Co", "18h", 0.1753, 0.8247, 0.1102]], "relaxed_in": "r²SCAN", "starting_structure": "a measured one from the Crystallography Open Database"}, "ground_state": {"method": "r²SCAN", "program": "dft", "energy_above_hull_meV_per_atom": 21}, "notes_on_the_results": {"notes": ["By their coarse meshes of k-points, the list's energies can be several meV off.", "The polarisation is averaged over about 0.1 eV, and is negative since it favours the minority spin.", "This is the lowest state found from 12 collinear starts. The list's distances and energies, per Co, are from rougher runs with fewer k-points, on the structure relaxed from parallel spins. With the two compared states relaxed and with the full k-points, the best other state lies 13.9 meV per Co higher. The list leaves out the state without moments, which lies at +40."]}}